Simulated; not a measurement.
{"formula": "Na3Eu(PO4)2", "space_group": "C2/m", "property": "band gap", "method": {"name": "HSE06, without phonons or spin–orbit coupling", "program": "dft", "known_error": "We have no test on trivalent europium, whose empty 4f level may set the gap, and in our tests on three chalcogenides of divalent europium, whose gaps start from 4f levels, HSE06 was 1 to 1.5 eV narrower than the measured gap."}, "notes": ["Whether the gap is direct is judged in the zone of the magnetic cell, which is twice as large as the crystal's primitive cell and folds its bands.", "HSE06 with spin–orbit coupling isn't set up here for magnets.", "Spin–orbit coupling, which is left out, splits a partly filled f shell, and may change this gap markedly.", "The remaining notes are on the crystal's structure and ground state.", "r²SCAN puts Eu's filled 4f levels too high, which narrows the gap of a compound of divalent Eu or closes it, and its volume can be 5% too small. It also binds trivalent Eu too weakly, by about 0.6 eV for each Eu atom beyond its usual error, in our test against measurement.", "r²SCAN can choose the wrong magnetic order, or give one to a crystal that really has none."], "caution": "The crystal's structure or ground state is in some doubt; see the notes after the results.", "structure": {"cell": {"a": 8.905, "b": 5.688, "c": 6.839, "beta": 93.41}, "sites": [["Na", "2a", 0, 0, 0], ["Na", "4i", 0.3217, 0, 0.1824], ["Eu", "2c", 0, 0, 0.5], ["P", "4i", 0.3442, 0, 0.7109], ["O", "4i", 0.2218, 0, 0.8583], ["O", "4i", 0.2685, 0, 0.5033], ["O", "8j", 0.053, 0.2807, 0.2583]], "relaxed_in": "r²SCAN", "starting_structure": "a calculated one, made by putting other elements into a structure from the Materials Project or the Crystallography Open Database and relaxing it with the learned potential PET-OMat"}, "values": {"band_gap_eV": 2.87, "gap_type": "indirect", "least_direct_gap_eV": 2.92, "band_gap_with_spin_orbit_eV": null}, "ground_state": {"method": "r²SCAN", "program": "dft", "energy_above_hull_meV_per_atom": 11, "band_gap_eV": 0.61, "magnetic_order": "antiferromagnetic", "kind_of_order_is_decided_in_this_method": false}, "notes_on_the_results": {"notes": ["The remaining notes are on the crystal's structure and ground state.", "The crystal lies 11 meV per atom above another structure of this formula, one built by analogy with a form of K₃EuP₂O₈, in space group P2_1.", "Its Eu has a moment of about 6 μB, which marks it as trivalent, or nearly so. The real trivalent ion has no moment in its ground state, since its orbital moment, which is left out here, cancels its spin. r²SCAN also puts its one empty majority-spin 4f level at or just above the Fermi level, which closes any real gap or makes it far too narrow.", "The magnetic order is undecided, since the lowest states are too close to rank with confidence.", "The gap depends on the order: in r²SCAN and on the same k-points, another state, with a net moment of 6.0 μB per formula unit, has a gap that is 0.19 eV narrower."]}, "run_times": {"this_property": ["HSE06 single point with band energies (28 atoms, 24 k-points, bands at 5 k-points, spin-polarised): 97 s on 16 vCPUs (Intel Xeon)."]}}